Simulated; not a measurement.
{"formula": "KBr2F8", "space_group": "C2/m", "property": "one free layer's structure and bands, and the energy to peel it off the crystal", "method": {"name": "r²SCAN+rVV10, with HSE06 for the gap that is marked so", "program": "dft", "known_error": "Layers with moments or a Hubbard U are all but untested against measurement, and in our tests of r²SCAN+rVV10 on others its exfoliation energies lay within the wide scatter of measurements for three crystals and 35% under the one measurement for a fourth, the gaps of 11 monolayers were on average a fifth narrower than tunnelling spectra give on a substrate (which itself narrows them), and the ionisation energies of three dichalcogenides were within 0.15 eV of the usual values on a substrate, so that with the narrow gaps their affinities came out 0.4 to 0.6 eV too large, while wide-gap BN's ionisation energy was 1.5 eV too small. Those tests were all without HSE06."}, "notes": ["The layer's values leave out spin–orbit coupling.", "The free layer keeps the order of spins that it has within the crystal, though the crystal as a whole is antiferromagnetic, and no other was tried.", "The shortest contact between the crystal's layers is F–F.", "The layer was relaxed with about 14 Å of vacuum between its images, keeping its symmetry, and wasn't tested for distortions or unstable vibrations. Its cell is converged to about 0.3% by its stress, with any steps made between relaxations in fixed cells.", "The space group and the ground state are the bulk crystal's, as are the sizes of the errors in the later notes, though their warnings about the method hold for the layer too.", "The remaining notes are on the crystal's structure and ground state.", "r²SCAN+rVV10 can choose the wrong magnetic order, or give one to a crystal that really has none."], "caution": "Some of these results are doubtful; see the notes after them.", "values": {"exfoliation_energy_meV_per_Å2": 12.6, "exfoliation_energy_meV_per_atom": 38, "exfoliation_energy_from_a_better_stacking_meV_per_Å2": 13.6, "layer_band_gap_eV": 0.57, "layer_gap_is_direct": false, "layer_least_direct_gap_within_one_spin_eV": 1.25, "layer_valence_top_at": "M", "layer_conduction_bottom_at": "Γ", "layer_band_gap_hse06_eV": 1.44, "layer_ionisation_energy_eV": 7.74, "layer_electron_affinity_eV": 7.17, "layer_magnetic_order": "ferromagnetic", "layer_net_moment_μB_per_formula_unit": 1.0, "layer_thickness_between_outermost_nuclei_Å": 3.1, "layer_strain_when_freed_percent": {"least": 0.1, "greatest": 1.7}, "layer_spacing_in_the_crystal_Å": 5.72, "shortest_contact_between_layers_Å": 2.85}, "structure": {"free_layer": {"layer_group_in_its_standard_setting": "p4/mmm", "cell": {"a": 5.789, "b": 5.789, "gamma": 90.0}, "columns": ["element", "x", "y", "height_Å", "moment_within_its_sphere_μB"], "atoms": [["K", 0.0, 0.0, 0.0, 0.0], ["Br", 0.5, 0.5, -1.548, -0.13], ["Br", 0.5, 0.5, 1.548, -0.13], ["F", 0.273, 0.273, -1.48, -0.05], ["F", 0.273, 0.727, -1.48, -0.05], ["F", 0.727, 0.273, -1.48, -0.05], ["F", 0.727, 0.727, -1.48, -0.05], ["F", 0.273, 0.273, 1.48, -0.05], ["F", 0.273, 0.727, 1.48, -0.05], ["F", 0.727, 0.273, 1.48, -0.05], ["F", 0.727, 0.727, 1.48, -0.05]], "relaxed_in": "r²SCAN+rVV10"}, "bulk_crystal": {"cell": {"a": 8.179, "b": 8.048, "c": 6.476, "beta": 117.95}, "sites": [["K", "2a", 0, 0, 0], ["Br", "4i", 0.3966, 0, 0.7263], ["F", "4i", 0.1759, 0, 0.7405], ["F", "4i", 0.3683, 0, 0.2586], ["F", "8j", 0.098, 0.269, 0.2611]], "relaxed_in": "r²SCAN+rVV10", "starting_structure": "a calculated one from the Alexandria database"}}, "ground_state": {"method": "r²SCAN+rVV10", "program": "dft", "energy_above_hull_meV_per_atom": 57, "magnetic_order": "antiferromagnetic"}, "notes_on_the_results": {"notes": ["By an estimate from runs of rigid layers, the crystal would gain 1.0 meV/Å² by sliding its layers to another stacking.", "The edges of the layer's gap belong to opposite spins.", "Where the edges lie is less sure than the gap, since other valleys may come close.", "In HSE06, by the DFT code, at the same positions and without spin–orbit coupling, the layer's gap is 1.44 eV. The crystal's gap in HSE06 is 1.30 eV.", "The remaining notes are on the crystal's structure and ground state.", "Another structure of this formula, one from Alexandria in space group P-1, lies 5 meV per atom below the crystal.", "In r²SCAN+rVV10, a gap as narrow as this crystal's is often half the real one, or less."]}, "run_times": {"this_property": ["r²SCAN+rVV10 single point, 37 runs (spin-polarised): from 5 s (11 atoms, 36 k-points, cell with vacuum) to 2.2 min (22 atoms, 144 k-points) on 16 vCPUs, summing to 41 min.", "r²SCAN+rVV10 single point (11 atoms, 36 k-points, spin-polarised, cell with vacuum): 12 s on 4 vCPUs (AMD EPYC).", "r²SCAN+rVV10 relaxation in a fixed cell, 4 runs (11 atoms, 36 k-points, spin-polarised, cell with vacuum): from 12 s (4 steps) to 23 s (5 steps) on 16 vCPUs (Intel Xeon), summing to 69 s.", "r²SCAN+rVV10 single point with band energies, 2 runs (11 atoms, 36 k-points, spin-polarised, cell with vacuum): 16 s (bands at 30 k-points) and 18 s (bands at 42 k-points) on 16 vCPUs (Intel Xeon).", "HSE06 single point with band energies, 2 runs (spin-polarised): 29 s (11 atoms, 16 k-points, bands at 3 k-points, cell with vacuum) and 90 s (22 atoms, 30 k-points, bands at 7 k-points) on 16 vCPUs (Intel Xeon).", "Together these used 12 vCPU-hours."]}}